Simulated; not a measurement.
{"formula": "Sc2Pd4Al3", "space_group": "Cmce", "property": "orbital make-up of the electronic states", "method": {"name": "r²SCAN, with Löwdin's projections of the states", "program": "our DFT code", "known_error": "In our tests on 61 crystals, our DFT code and VASP agreed within 0.05 eV on a centre and 1 point on a share nine times in ten, but another choice of orbitals often changes a share by 10 to 60% of itself, and typically moves a centre by 0.1 eV, or by 0.3 for an early metal's d and 0.7 for a metal's p."}, "notes": ["Our DFT code projects the states on free atoms' orbitals, made orthogonal by Löwdin's method, and our own script averages over energy, so counts and shares are approximate.", "A shell's centre is the mean energy of the middle 80% of its filled states, over all its element's atoms, and its marks are the means around their 10% and 90% points. Its count includes its share of the bonds, so a formally empty shell has one too.", "Energies are from the Fermi level, and states are counted down to −12 eV, or −17 for Sc 3d and Al 3p. A shell may have gaps between its marks, so its centre is a mean and needn't be a level. Weight in a distant band can pull a mark far out, and the centre too.", "Densities of states are of both spins, and are converged to about 5%, except beside narrow peaks and in dips. Those at the Fermi level are averaged over about 0.1 eV, so beside a steep edge they take in its tail.", "The rest of the states lies in shells that aren't named, such as most elements' outer s, or in no orbital, as between the atoms. Most metals' empty p shells aren't projected on, so their neighbours' counts and shares take in part of that weight.", "The d shell of Sc is wide enough to take in part of the neighbours' states, so its weight in the filled states and at the Fermi level can be too high."], "values": {"filled_shells": {"Sc 3d": {"electrons_per_atom": 1.6, "centre_eV": -2.15, "lower_mark_eV": -5.3, "upper_mark_eV": -0.2}, "Pd 4d": {"electrons_per_atom": 9.3, "centre_eV": -3.87, "lower_mark_eV": -5.3, "upper_mark_eV": -2.4}, "Al 3p": {"electrons_per_atom": 2.3, "centre_eV": -3.32, "lower_mark_eV": -6.4, "upper_mark_eV": -0.6}}, "states_at_the_fermi_level_per_eV_per_atom": 0.5, "mean_states_per_eV_per_atom_in_ranges_from_the_fermi_level": {"−1.5 to 0 eV": 0.42, "−0.3 to 0 eV": 0.46, "0 to 0.3 eV": 0.63, "0 to 1.5 eV": 0.67}, "shares_at_the_fermi_level_percent": {"Sc 3d": 42, "Al 3p": 26, "Pd 4d": 15, "the rest": 17}, "states_at_the_fermi_level_per_eV_per_atom_of_its_element": {"Sc 3d": 0.95, "Pd 4d": 0.17, "Al 3p": 0.39}}, "structure": {"cell": {"a": 5.419, "b": 14.694, "c": 7.484}, "sites": [["Sc", "8f", 0, 0.1049, 0.4123], ["Pd", "8e", 0.25, 0.4385, 0.25], ["Pd", "8f", 0, 0.1806, 0.0217], ["Al", "4a", 0, 0, 0], ["Al", "8e", 0.25, 0.2675, 0.25]], "relaxed_in": "r²SCAN", "starting_structure": "a calculated one from the Alexandria database"}, "ground_state": {"method": "r²SCAN", "program": "our DFT code", "energy_above_hull_meV_per_atom": 35, "magnetic_order": "none"}, "notes_on_the_results": {"notes": ["Within 1.5 eV of the Fermi level the density of states, per eV and atom and averaged over about 0.1 eV, is highest (0.99) at +1.25 eV. Within 1.5 eV of the Fermi level it is lowest (0.32) at −1.05 eV."]}, "run_times": {"this_property": ["Our DFT code, r²SCAN single point with density of states (18 atoms, 245 k-points, 1,521-point k-mesh for the density of states): 53 s on 16 vCPUs (AMD EPYC)."]}}